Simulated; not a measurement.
{"material": "Ni3Bi2S2", "space_group": "C2/m (12)", "method": "Plane-wave PAW DFT in our DFT code, on a perfect, fully ordered crystal, which may really be disordered, or stable only at another pressure or temperature. The main method, r²SCAN, relaxed it at 0 K within its space group, and searched its primitive cell for a lower electronic or magnetic state. Its Fermi surface is in r²SCAN, PBEsol, LAK (the meta-GGA of Lebeda, Aschebrock and Kümmel), HSE06 and r²SCAN with spin–orbit coupling, all from that structure and any moments, with no further search. Spin–orbit coupling is left out unless it's named. The interpolated bands were cut into sheets at a row of energies, for a thermal mean at 295 K, and Chambers's formula was summed over the electrons' semiclassical orbits on them, without magnetic breakdown. Except in any section on phonons, the scattering isn't calculated. Every state is assumed to have either the same mean free path λ or the same relaxation time, whose size then cancels from the weak-field Hall coefficient.", "definitions": "The Hall tensor R is that of E = (R B) × J, and is negative for electrons. Its mean is a third of its trace. The Hall density is 1/|eR|, from that mean, and counts the carriers only for a single round pocket. ρλ is the resistivity times an equal path, and its mean is that of the mean conductivity. The Hall mobility is the size of the mean R over the mean resistivity, so in an anisotropic metal it mixes directions. It's left out where the anisotropy is extreme, or puts it above the mobility for every choice of axes. The ballistic conductance is per area of the named plane. x lies along a, y in the plane of a and b, and z at right angles to both.", "tests": "Our tests, as shares of a Hall tensor's largest component (or of 0.5e-10 m³/C, if that is more), for assumed scattering: in the main method, finer meshes and sheets moved about 4,000 metals' tensors at 0 K by a median 0.3%, about one in 100 by over 10%, and the worst by 56%. Our own sum over the triangles stands in for the orbits where the usual sheets failed, where ρλ differs over tenfold between directions, or where the tensors at 0 and 295 K lie very far apart. In PBEsol, VASP with BoltzTraP2 repeated 131 cells of up to 8 atoms within a median 2.5% for equal paths and 5% for equal times, though a tenth were over about 20% off, and the worst 73%. The finer settings moved the mean transverse magnetoresistance at 100 T nm by a median 0.3% of itself and up to 20%, where it's over 0.001%. HSE06's k-mesh is twice as coarse as the others', and neither it nor the phonons' meshes were tested.", "lab_check": "Our Hall coefficients missed their lab check, which was fixed beforehand for equal paths. In 15 nonmagnetic compounds at room temperature, two of them silicides and none an aluminide, the main method's differed from the measured ones by a median 59%, with one sign wrong, and 5 of 14 elements' signs were wrong too. For equal times the compounds' differed by 57%, with no sign wrong. With the phonons' own scattering they differed by 39%, with no sign wrong, in the 14 that gave a value. Most of the measurements are of films or were read off figures, and three doubtful ones were left out. Other studies of three of our worst misses, which we looked for only afterwards, differ from those used by up to tenfold and lie nearer to ours, so these figures may overstate our errors up to twofold.", "series": ["Crystals in C2/m with 2+2 Bi, 4 S and 2+2+2 X in the primitive cell: Hall coefficients"], "doubts": ["Some of these results are doubtful; see the notes after them."], "with_the_phonons'_scattering": "Its phonons weren't calculated, so its stability is unchecked too.", "Hall_coefficient_at_295_K_for_assumed_scattering_1e-10_m3_C": {"r²SCAN": {"equal_mean_free_paths": {"xx": 1.11, "xz": -1.69, "yy": 3.91, "zx": -1.21, "zz": -1.59, "mean": 1.15}, "equal_relaxation_times": {"xx": 4.73, "xz": -0.91, "yy": 6.44, "zx": -1.07, "zz": -0.445, "mean": 3.58}}, "PBEsol": {"equal_mean_free_paths": {"xx": -0.594, "xz": -1.67, "yy": 3.14, "zx": -1.19, "zz": -2.12, "mean": 0.142}, "equal_relaxation_times": {"xx": 3.57, "xz": -1.04, "yy": 6.43, "zx": -1.11, "zz": -0.358, "mean": 3.22}}, "LAK": {"equal_mean_free_paths": {"xx": 2.29, "xz": -1.14, "yy": 4.49, "zx": -0.919, "zz": -1.44, "mean": 1.78}, "equal_relaxation_times": {"xx": 5.64, "xz": -0.42, "yy": 6.44, "zx": -0.807, "zz": -0.657, "mean": 3.81}}, "HSE06": {"equal_mean_free_paths": {"xx": 1.15, "xz": -1.61, "yy": 4.17, "zx": -1.06, "zz": -0.718, "mean": 1.53}, "equal_relaxation_times": {"xx": 3.99, "xz": -0.815, "yy": 5.93, "zx": -0.917, "zz": -0.527, "mean": 3.13}}, "r²SCAN with spin–orbit coupling": {"equal_mean_free_paths": {"xx": -1.82, "xz": -0.116, "yy": 3.55, "zx": -0.169, "zz": -4.91, "mean": -1.06}, "equal_relaxation_times": {"xx": -3.24, "xz": 0.509, "yy": 5.73, "zx": 0.151, "zz": -4.79, "mean": -0.767}}}, "its_mean_for_equal_paths": {"sign": "The methods disagree on its sign.", "range_across_methods_1e-10_m3_C": 2.84, "as_percent_of_their_mean_size": 250.0}, "from_that_mean": {"r²SCAN": {"sign": "as of holes", "Hall_density_1e22_per_cm3": 5.45, "Hall_density_per_atom": 1.0, "Hall_mobility_for_each_nm_of_path_cm2_V_s": 0.532}, "LAK": {"sign": "as of holes", "Hall_density_1e22_per_cm3": 3.51, "Hall_density_per_atom": 0.645, "Hall_mobility_for_each_nm_of_path_cm2_V_s": 0.82}, "HSE06": {"sign": "as of holes", "Hall_density_1e22_per_cm3": 4.07, "Hall_density_per_atom": 0.749, "Hall_mobility_for_each_nm_of_path_cm2_V_s": 0.717}, "r²SCAN with spin–orbit coupling": {"sign": "as of electrons", "Hall_density_1e22_per_cm3": 5.89, "Hall_density_per_atom": 1.08, "Hall_mobility_for_each_nm_of_path_cm2_V_s": 0.443}}, "by_band_in_r²SCAN_for_equal_paths": {"about": "The bands near the Fermi level, upwards in energy, but for those with next to no part. Two that a screw axis sticks together on a face of the zone count as one.", "bands": [{"percent_of_the_conductivity": 11.8, "part_of_the_mean_Hall_coefficient_1e-10_m3_C": 1.79}, {"percent_of_the_conductivity": 36.4, "part_of_the_mean_Hall_coefficient_1e-10_m3_C": 3.38}, {"percent_of_the_conductivity": 50.8, "part_of_the_mean_Hall_coefficient_1e-10_m3_C": -3.39}, {"percent_of_the_conductivity": 1.0, "part_of_the_mean_Hall_coefficient_1e-10_m3_C": -0.637}]}, "magnetoresistance": {"about": "The rise of the resistivity in a field, in % and to no finer than 0.001, for equal paths. It depends only on the field times the path. A mean is over fields and currents along x, y and z. These values have no lab check.", "transverse_mean": {"r²SCAN": {"100 T nm": 1.4, "1000 T nm": 41.0}, "PBEsol": {"100 T nm": 1.6, "1000 T nm": 45.0}, "LAK": {"100 T nm": 1.3, "1000 T nm": 40.0}, "HSE06": {"100 T nm": 1.3, "1000 T nm": 41.0}, "r²SCAN with spin–orbit coupling": {"100 T nm": 1.3, "1000 T nm": 47.0}}, "longitudinal_mean": {"r²SCAN": {"100 T nm": 0.79, "1000 T nm": 18.0}, "PBEsol": {"100 T nm": 0.94, "1000 T nm": 19.0}, "LAK": {"100 T nm": 0.7, "1000 T nm": 17.0}, "HSE06": {"100 T nm": 0.77, "1000 T nm": 17.0}, "r²SCAN with spin–orbit coupling": {"100 T nm": 0.65, "1000 T nm": 17.0}}, "in_r²SCAN_at_100_T_nm": {"field along x": {"current along x": 0.51, "current along y": 0.8, "current along z": 1.5}, "field along y": {"current along x": 0.81, "current along y": 0.68, "current along z": 1.7}, "field along z": {"current along x": 1.8, "current along y": 1.7, "current along z": 1.2}}}, "Fermi_surface": {"r²SCAN": {"rho_lambda_1e-16_ohm_m2": {"xx": 17.6, "xz": 3.03, "yy": 20.4, "zx": 3.03, "zz": 31.3, "mean": 21.5}, "mean_speed_1e5_m_s": 6.2, "ballistic_conductance_1e15_S_m2": {"(001)": 0.269, "(100)": 0.326, "(010)": 0.352, "(110)": 0.346, "(101)": 0.266, "(011)": 0.311, "(111)": 0.292}}, "PBEsol": {"rho_lambda_1e-16_ohm_m2": {"xx": 17.7, "xz": 2.88, "yy": 19.9, "zx": 2.88, "zz": 28.6, "mean": 20.9}, "mean_speed_1e5_m_s": 5.69, "ballistic_conductance_1e15_S_m2": {"(001)": 0.29, "(100)": 0.332, "(010)": 0.36, "(110)": 0.356, "(101)": 0.283, "(011)": 0.326, "(111)": 0.307}}, "LAK": {"rho_lambda_1e-16_ohm_m2": {"xx": 17.4, "xz": 2.84, "yy": 20.4, "zx": 2.84, "zz": 32.9, "mean": 21.7}, "mean_speed_1e5_m_s": 6.35, "ballistic_conductance_1e15_S_m2": {"(001)": 0.257, "(100)": 0.327, "(010)": 0.352, "(110)": 0.345, "(101)": 0.26, "(011)": 0.305, "(111)": 0.287}}, "HSE06": {"rho_lambda_1e-16_ohm_m2": {"xx": 17.7, "xz": 3.29, "yy": 19.5, "zx": 3.29, "zz": 32.5, "mean": 21.4}, "mean_speed_1e5_m_s": 8.22, "ballistic_conductance_1e15_S_m2": {"(001)": 0.263, "(100)": 0.325, "(010)": 0.366, "(110)": 0.348, "(101)": 0.261, "(011)": 0.314, "(111)": 0.29}}, "r²SCAN with spin–orbit coupling": {"rho_lambda_1e-16_ohm_m2": {"xx": 18.7, "xz": 1.21, "yy": 23.3, "zx": 1.21, "zz": 34.9, "mean": 24.0}, "mean_speed_1e5_m_s": 4.21, "ballistic_conductance_1e15_S_m2": {"(001)": 0.232, "(100)": 0.311, "(010)": 0.311, "(110)": 0.317, "(101)": 0.246, "(011)": 0.276, "(111)": 0.268}}}, "at_0_K": {"Hall_coefficient_1e-10_m3_C": {"r²SCAN": {"equal_mean_free_paths": {"xx": 1.28, "xz": -1.84, "yy": 4.07, "zx": -1.3, "zz": -1.46, "mean": 1.3}, "equal_relaxation_times": {"xx": 4.75, "xz": -0.927, "yy": 6.4, "zx": -1.08, "zz": -0.463, "mean": 3.56}}}, "largest_change_of_a_component_with_finer_meshes_and_sheets_in_r²SCAN": {"equal_mean_free_paths": {"1e-10_m3_C": 0.008, "percent_of_the_largest_component": 0.2}, "equal_relaxation_times": {"1e-10_m3_C": 0.012, "percent_of_the_largest_component": 0.2}}}, "copper_calculated_likewise": {"Hall_coefficient_at_295_K_1e-10_m3_C": {"with_the_phonons'_scattering": {"r²SCAN": -0.399, "PBEsol": -0.389, "RPBE": -0.477}, "equal_mean_free_paths": {"r²SCAN": -0.357, "PBEsol": -0.358, "LAK": -0.35, "HSE06": -0.375}, "equal_relaxation_times": {"r²SCAN": -0.452, "PBEsol": -0.453, "LAK": -0.444, "HSE06": -0.472}}, "transverse_magnetoresistance_at_100_T_nm_percent": {"r²SCAN": 0.027, "PBEsol": 0.027, "LAK": 0.027, "HSE06": 0.028}}, "structure_in_r²SCAN": {"conventional_cell": {"lengths_A": [11.0981, 8.0756, 7.9404], "angles_deg": [90.0, 133.62, 90.0]}, "primitive_vectors_A": [[5.549, -4.0378, 0.0], [5.549, 4.0378, 0.0], [-5.478, 0.0, 5.7482]], "fractional_sites": [["Ni", 0.0, 0.5, 0.0], ["Ni", 0.5, 0.0, 0.0], ["Ni", 0.7685, 0.2315, 0.0], ["Ni", 0.2315, 0.7685, 0.0], ["Ni", 0.5173, 0.5173, 0.2874], ["Ni", 0.4827, 0.4827, 0.7126], ["Bi", 0.2474, 0.2474, 0.2442], ["Bi", 0.7526, 0.7526, 0.7558], ["Bi", 0.2726, 0.2726, 0.7805], ["Bi", 0.7274, 0.7274, 0.2195], ["S", 0.2484, 0.7861, 0.2892], ["S", 0.2139, 0.7516, 0.7108], ["S", 0.7516, 0.2139, 0.7108], ["S", 0.7861, 0.2484, 0.2892]]}, "notes_on_the_results": {"doubts": ["In HSE06 the program warned of a possible lower state, with a gap or unpaired spins, though true metals can get that warning too. None was searched for.", "In r²SCAN its bands' parts of the mean Hall coefficient for equal paths nearly cancel, so unequal scattering could change even its sign."]}, "run_times": ["r²SCAN relaxation of the crystal, with a search for lower electronic states, in our DFT code (14 atoms): 430 s on 32 vCPUs (AMD EPYC).", "r²SCAN Fermi sheets at 295 K, with their orbits in a magnetic field, in our DFT code (14 atoms): 246 s on 16 vCPUs (AMD EPYC).", "r²SCAN Fermi sheets at 0 K, with their orbits in a magnetic field, in our DFT code, 2 runs (14 atoms): 128 to 232 s each on 16 vCPUs (Intel Xeon).", "PBEsol Fermi sheets at 295 K, with their orbits in a magnetic field, in our DFT code (14 atoms): 211 s on 16 vCPUs (Intel Xeon).", "LAK Fermi sheets at 295 K, with their orbits in a magnetic field, in our DFT code (14 atoms): 192 s on 16 vCPUs (Intel Xeon).", "HSE06 Fermi sheets at 295 K, with their orbits in a magnetic field, in our DFT code (14 atoms): 304 s on 16 vCPUs (AMD EPYC).", "r²SCAN with spin–orbit coupling Fermi sheets at 295 K, with their orbits in a magnetic field, in our DFT code (14 atoms): 869 s on 16 vCPUs (Intel Xeon)."]}